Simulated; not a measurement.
{"formula": "Ce2TiReN6", "space_group": "P2_1/c", "property": "orbital make-up of the electronic states", "method": {"name": "r²SCAN, with Löwdin's projections of the states", "program": "our DFT code", "known_error": "In our tests on 61 crystals, our DFT code and VASP agreed within 0.05 eV on a centre and 1 point on a share nine times in ten, but another choice of orbitals often changes a share by 10 to 60% of itself, and typically moves a centre by 0.1 eV, or by 0.3 for an early metal's d and 0.7 for a metal's p."}, "notes": ["Our DFT code projects the states on free atoms' orbitals, made orthogonal by Löwdin's method, and our own script averages over energy, so counts and shares are approximate.", "A shell's centre is the mean energy of the middle 80% of its filled states, over all its element's atoms, and its marks are the means around their 10% and 90% points. Its count includes its share of the bonds, so a formally empty shell has one too.", "What a shell has below the lowest energy that is counted, as in the 2s bands of N, O and F, is left out, so its count can be short.", "Energies are from the Fermi level, and states are counted down to −12 eV. A shell may have gaps between its marks, so its centre is a mean and needn't be a level. Weight in a distant band can pull a mark far out, and the centre too.", "Densities of states are of both spins, and are converged to about 5%, except beside narrow peaks and in dips. Those at the Fermi level are averaged over about 0.1 eV, so beside a steep edge they take in its tail.", "The rest of the states lies in shells that aren't named, such as most elements' outer s, or in no orbital, as between the atoms. Most metals' empty p shells aren't projected on, so their neighbours' counts and shares take in part of that weight.", "The d shell of Ce is wide enough to take in part of the neighbours' states, so its weight in the filled states and at the Fermi level can be too high.", "These states are calculated without spin–orbit coupling, which would split Ce 4f and Re 5d.", "The remaining notes are on the crystal's structure and ground state.", "r²SCAN leaves the 4f electron of trivalent Ce at the Fermi level, which can make an insulator a metal. A partly filled 4f shell has several states in r²SCAN, and a calculation can end in one that is up to 0.1 eV per atom above the lowest."], "values": {"filled_shells": {"Ce 5d": {"electrons_per_atom": 1.5, "centre_eV": -4.06, "lower_mark_eV": -6.1, "upper_mark_eV": -1.9}, "Ce 4f": {"electrons_per_atom": 1.0, "centre_eV": -1.96, "lower_mark_eV": -4.0, "upper_mark_eV": -0.3}, "Ti 3d": {"electrons_per_atom": 2.2, "centre_eV": -3.77, "lower_mark_eV": -6.1, "upper_mark_eV": -1.3}, "Re 5d": {"electrons_per_atom": 4.2, "centre_eV": -5.29, "lower_mark_eV": -6.4, "upper_mark_eV": -1.7}, "N 2p": {"electrons_per_atom": 3.9, "centre_eV": -3.58, "lower_mark_eV": -6.0, "upper_mark_eV": -1.5}}, "states_at_the_fermi_level_per_eV_per_atom": 0.36, "mean_states_per_eV_per_atom_in_ranges_from_the_fermi_level": {"−1.5 to 0 eV": 0.26, "−0.3 to 0 eV": 0.24, "0 to 0.3 eV": 0.72, "0 to 1.5 eV": 2.0}, "shares_at_the_fermi_level_percent": {"Ce 4f": 46, "Re 5d": 23, "N 2p": 17, "Ti 3d": 9, "Ce 5d": 4, "the rest": 1}, "states_at_the_fermi_level_per_eV_per_atom_of_its_element": {"Ce 5d": 0.065, "Ce 4f": 0.84, "Ti 3d": 0.33, "Re 5d": 0.83, "N 2p": 0.1}}, "structure": {"cell": {"a": 5.47, "b": 5.571, "c": 9.499, "beta": 125.05}, "sites": [["Ce", "4e", 0.2543, 0.0489, 0.7491], ["Ti", "2a", 0, 0, 0], ["Re", "2d", 0.5, 0, 0.5], ["N", "4e", 0.1712, 0.0196, 0.2529], ["N", "4e", 0.2449, 0.6959, 0.0418], ["N", "4e", 0.3481, 0.2036, 0.0438]], "relaxed_in": "r²SCAN", "starting_structure": "a calculated one from the Alexandria database"}, "ground_state": {"method": "r²SCAN", "program": "our DFT code", "energy_above_hull_meV_per_atom": 55, "magnetic_order": "none"}, "notes_on_the_results": {"notes": ["Within 1.5 eV of the Fermi level the density of states, per eV and atom and averaged over about 0.1 eV, is highest (4.77) at +0.65 eV. It stays above half of that from +0.38 to +0.93 eV. Within 1.5 eV of the Fermi level it is lowest (0.008) at −0.75 eV."]}, "run_times": {"this_property": ["Our DFT code, r²SCAN single point with density of states (20 atoms, 245 k-points, 1,296-point k-mesh for the density of states): 2.0 min on 16 vCPUs (Intel Xeon)."]}}